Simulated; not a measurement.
{"subject": "Diffusion of one Co adatom at a B step (with a triangular microfacet) of Ru(0001)", "series": ["Adatoms at a B step (with a triangular microfacet) of Ru(0001), in which the adatom changes", "Co adatoms at a B step (with a triangular microfacet) of metals' close-packed faces, in which the substrate's metal changes"], "substrate": "The cell has Ru₁₀₈ and one adatom, in 8.07 × 19.12 Å at 90°, and is 24.6 Å high. It was cut from the hcp crystal (a = 2.691 Å in PBEsol, and r²SCAN+rVV10's c/a of 1.577), with close-packed rows along x, and its lowest 54 atoms are held. The slab is the vicinal (1 0 -1 8) face, whose straight steps have no kinks and lie only four or five rows apart. The clean slab was relaxed in each semilocal method, also from one random shake, which found nothing lower by over 0.02 eV. No other reconstruction was tried, whatever the real face does.", "method": {"PBEsol": "Plane-wave PAW in the DFT code, with a cutoff of 420 eV (the middle of a smooth one), 4 × 2 k-points shifted off Γ, Gaussian smearing of 0.15 eV extrapolated to zero, and a dipole correction. Spin is collinear, with a free moment. Each site and saddle is converged to 0.03 eV/Å on DFT's own forces, and each saddle's DFT curvature along its path is negative or nearly zero, unless a doubt says otherwise. Forces had an SCF tolerance of 1e-6 eV an atom, which is looser than the default. Each energy had the default, and the program's search for lower electronic states. In a magnetic slab that search keeps the order of the slab's moments.", "r²SCAN+rVV10": "Converged in the same way at its own lattice constant (+0.2%), with a cutoff of 510 eV. Its points began at PBEsol's, and it had no search of its own for other sites or paths.", "RPBE": "Converged in the same way at its own lattice constant (+1.6%), with a cutoff of 420 eV. Its points began at PBEsol's, and it had no search of its own for other sites or paths.", "search": "The learned potential PET-OMat-S v1.0.0, corrected to this case's 60 PBEsol points, proposed the structures. From 17 unlike places it found 8 sites and traced 5 paths between sites, and 3 exchanges with one surface atom, of which DFT followed the lowest if it came within about 0.6 eV of the hops. Every energy here is DFT's, but which sites a saddle joins, and the stability of each point in other directions, rest on that corrected potential.", "left_out": "The energies have no zero-point or thermal part, and no spin–orbit coupling. The cell is neutral, and the surface has no defects but those named."}, "known_errors": ["Against 5 measured barriers along steps, r²SCAN+rVV10's median error is 35% (0.27 eV), and against 10 measured Ehrlich–Schwoebel barriers it is 0.15 eV (120% of their mean size), with 0.68 eV the worst. PBEsol's are 39% and 136%, and RPBE's 30% and 98%. Always guessing the median measured value would err by 18% and 0.05 eV (44%), so both miss our marks. It was noticed afterwards that one measured descent probably counts from a trap at the step's brink. Counted so, r²SCAN+rVV10's median error falls to 0.10 eV (85%), which still misses. Real steps have kinks, at which descent can be easier. On flat faces, mostly of metals, r²SCAN+rVV10's barriers have a median error of 26% against 87 measurements, which misses our mark of 20%.", "Against 26 measured adsorption energies of metal atoms, nearly all on metals, r²SCAN+rVV10's median error is 26% (0.53 eV; always guessing the measured median gives 15%), and it binds too strongly in 21. That misses our mark of 10%.", "A harder search from other starts, begun on another potential, was made for 7 random cases of this sort (1 slower one had not ended, and may do worse). It changed none of 27 barriers by over 0.03 eV, and 1 more had a value in only one of the searches. Rearranged structures are only met by chance, and it met one over 0.1 eV below the usual search's lowest in none of those cases.", "In 4 random cases at steps, one more layer with a finer k-mesh and more vacuum changed barriers by a mean of 0.02 eV (4% of their mean size) and at most 0.05 eV, and adsorption energies by a mean of 0.01 eV (1% or less of their mean size) and at most 0.01 eV. It changed one case's Ehrlich–Schwoebel barriers by more, from +0.09 to -0.06 eV by a hop, and from -0.07 to -0.16 by exchange. Wider terraces weren't tried. "], "meanings": "An adsorption energy is from the clean slab and the free atom, and is negative where the atom binds. The terrace's hop runs along the step, between the first and second rows behind the edge's own. A barrier for descending counts from the lowest site at the brink, or from the terrace's if the brink has none. An Ehrlich–Schwoebel barrier is the descent's saddle less that of the terrace's hop. In an exchange the adatom takes the place of an atom of the edge, and pushes it out to the step's foot. Exchange on the terrace and along the foot isn't covered, though on some (100) faces it is the terrace's easier move.", "doubts": ["Some of these results are doubtful; see the notes after them."], "energies_eV": {"barrier for hopping on the terrace": {"PBEsol": 0.336, "r²SCAN+rVV10": 0.206, "RPBE": 0.261}, "barrier for hopping along the step's foot": {"PBEsol": 0.539, "r²SCAN+rVV10": 0.521, "RPBE": 0.452}, "barrier for descending by a hop": {"PBEsol": 0.641, "r²SCAN+rVV10": 0.625, "RPBE": 0.533}, "Ehrlich–Schwoebel barrier, by a hop": {"PBEsol": 0.469, "r²SCAN+rVV10": 0.552, "RPBE": 0.42}, "barrier for descending by exchange": {"PBEsol": 0.843, "r²SCAN+rVV10": 0.792, "RPBE": 0.757}, "Ehrlich–Schwoebel barrier, by exchange": {"PBEsol": 0.671, "r²SCAN+rVV10": 0.719, "RPBE": 0.645}, "energy at the step's foot, from the terrace": {"PBEsol": -0.583, "r²SCAN+rVV10": -0.663, "RPBE": -0.467}, "adsorption energy at the step's foot": {"PBEsol": -5.307, "r²SCAN+rVV10": -4.638, "RPBE": -3.942}}, "agreement_between_methods": ["The barrier for hopping along the step's foot spans 0.087 eV among these 3 methods, or 17% of their mean size.", "The adsorption energy at the step's foot spans 1.365 eV among these 3 methods, or 29% of their mean size.", "Of descent by a hop and descent by exchange, descent by a hop is lower in PBEsol, r²SCAN+rVV10 and RPBE.", "They agree on the sign of each energy that more than one of them gives."], "rates_per_second": {"about": "At 25, 100, 250 and 400 °C, for crossing one copy of that saddle from the site that its barrier counts from, by transition-state theory with no tunnelling or recrossing. Every method takes PBEsol's prefactors, which treat the adatom alone, on a held slab, as a quantum harmonic oscillator. The prefactors haven't been checked against measurements, and an error of 0.1 eV in a barrier changes a rate 49-fold at 25 °C and 5.6-fold at 400 °C.", "hopping on the terrace": {"prefactor": "3.4e12, 3.4e12, 3.4e12, 3.4e12 (from vibrations of 3.8, 3.8 and 6.6 THz at the site, and 4.4 and 6.6 THz across the saddle)", "PBEsol": "7.1e6, 9.9e7, 2.0e9, 1.0e10", "r²SCAN+rVV10": "1.1e9, 5.6e9, 3.5e10, 9.7e10", "RPBE": "1.3e8, 1.0e9, 1.0e10, 3.8e10", "fastest_over_slowest": "1.6e2, 57, 18, 9.4"}, "hopping along the step's foot": {"prefactor": "2.0e12, 2.0e12, 2.0e12, 2.0e12 (from vibrations of 2.6, 3.8 and 6.6 THz at the site, and 5.6 and 5.9 THz across the saddle)", "PBEsol": "1.5e3, 1.0e5, 1.3e7, 1.8e8", "r²SCAN+rVV10": "3.0e3, 1.8e5, 1.9e7, 2.5e8", "RPBE": "4.5e4, 1.5e6, 8.6e7, 8.1e8", "fastest_over_slowest": "30, 15, 6.9, 4.5"}, "descending by a hop": {"prefactor": "2.6e12, 2.6e12, 2.6e12, 2.6e12 (from vibrations of 3.4, 3.7 and 6.9 THz at the site, and 4.8 and 6.9 THz across the saddle)", "PBEsol": "3.8e1, 5.7e3, 1.7e6, 4.1e7", "r²SCAN+rVV10": "7.0e1, 9.3e3, 2.4e6, 5.4e7", "RPBE": "2.5e3, 1.6e5, 1.9e7, 2.6e8", "fastest_over_slowest": "67, 29, 11, 6.4"}, "descending by exchange": {"prefactor": "3.4e12, 3.4e12, 3.4e12, 3.4e12 (assumed to be that for hopping on the terrace, so these rates may be tenfold off or more)", "PBEsol": "1.9e-2, 1.4e1, 2.6e4, 1.7e6", "r²SCAN+rVV10": "1.4e-1, 6.8e1, 8.0e4, 4.0e6", "RPBE": "5.5e-1, 2.0e2, 1.7e5, 7.3e6", "fastest_over_slowest": "28, 15, 6.7, 4.4"}}, "sites_and_saddles_in_PBEsol": {"terrace site": {"nearest_neighbours_A": "2 Ru at 2.33, 1 Ru at 2.34", "distance_beyond_the_edge's_row_A": -3.76, "height_over_the_edge's_row_A": 1.71, "most_displaced_atom_of_the_slab": "Ru, by 0.10 Å", "adatom's_Bader_charge_e": 0.11, "adatom's_Hirshfeld_moment_muB": 1.69, "cell's_moment_muB": 1.87, "change_in_the_work_function_eV": -0.2, "atoms_around_the_adatom_A": "Co 0.00 0.00 0.00; Ru -1.42 -0.45 -1.79; Ru 1.42 -0.45 -1.79; Ru 0.00 1.97 -1.25; Ru -2.69 1.89 -1.30; Ru 2.70 1.89 -1.30; Ru 0.00 -2.67 -2.32; Ru 0.00 0.82 -3.63"}, "saddle on the terrace": {"energy_over_the_terrace_site_eV": 0.336, "nearest_neighbours_A": "2 Ru at 2.28, 1 Ru at 2.67", "distance_beyond_the_edge's_row_A": -3.24, "height_over_the_edge's_row_A": 1.78, "most_displaced_atom_of_the_slab": "Ru, by 0.11 Å", "adatom's_Bader_charge_e": 0.13, "adatom's_Hirshfeld_moment_muB": 1.87, "cell's_moment_muB": 2.12, "change_in_the_work_function_eV": -0.23, "adatom's_rough_share_of_the_motion_along_the_path": 0.96, "atoms_around_the_adatom_A": "Co 0.00 0.00 0.00; Ru -0.50 -0.98 -1.99; Ru 0.97 1.49 -1.44; Ru -1.77 1.40 -1.43; Ru 2.24 -0.90 -1.96; Ru -0.43 3.58 -1.00; Ru -3.14 -0.90 -1.99; Ru 0.91 0.33 -3.81; Ru 0.91 -3.16 -2.51; Ru 3.62 1.40 -1.49"}, "site at the brink": {"energy_over_the_terrace_site_eV": 0.164, "nearest_neighbours_A": "3 Ru at 2.34", "distance_beyond_the_edge's_row_A": -1.46, "height_over_the_edge's_row_A": 1.74, "most_displaced_atom_of_the_slab": "Ru, by 0.09 Å", "adatom's_Bader_charge_e": 0.11, "adatom's_Hirshfeld_moment_muB": 1.74, "cell's_moment_muB": 2.1, "change_in_the_work_function_eV": -0.19, "atoms_around_the_adatom_A": "Co 0.00 0.00 0.00; Ru 1.40 -0.41 -1.83; Ru -1.40 -0.41 -1.83; Ru 0.00 1.88 -1.40; Ru 2.70 1.81 -1.36; Ru -2.70 1.81 -1.36; Ru 0.00 -2.65 -2.35; Ru 0.00 0.83 -3.66"}, "saddle of the descent by a hop": {"energy_over_the_terrace_site_eV": 0.805, "nearest_neighbours_A": "2 Ru at 2.23", "distance_beyond_the_edge's_row_A": 0.91, "height_over_the_edge's_row_A": 1.47, "most_displaced_atom_of_the_slab": "Ru, by 0.10 Å", "adatom's_Bader_charge_e": 0.08, "adatom's_Hirshfeld_moment_muB": 1.54, "cell's_moment_muB": 1.53, "change_in_the_work_function_eV": -0.19, "adatom's_rough_share_of_the_motion_along_the_path": 0.98, "atoms_around_the_adatom_A": "Co 0.00 0.00 0.00; Ru 1.44 -0.55 -1.61; Ru -1.44 -0.55 -1.61; Ru 0.00 -2.72 -2.10; Ru 0.00 0.79 -3.36; Ru -2.70 -2.74 -2.12; Ru 2.70 -2.74 -2.12; Ru -4.04 -0.57 -1.65; Ru 2.70 0.80 -3.38; Ru -2.70 0.80 -3.38; Ru 1.34 -1.53 -3.94; Ru -1.34 -1.53 -3.94; Ru -1.35 3.03 -2.96; Ru 1.35 3.03 -2.96"}, "saddle of the descent by exchange": {"energy_over_the_terrace_site_eV": 1.007, "nearest_neighbours_A": "1 Ru at 2.22, 1 Ru at 2.33, 1 Ru at 2.34", "distance_beyond_the_edge's_row_A": -0.8, "height_over_the_edge's_row_A": 1.14, "most_displaced_atom_of_the_slab": "Ru, by 1.11 Å, with its neighbours 1 Co at 2.22, 1 Ru at 2.46, 1 Ru at 2.47, 1 Ru at 2.85 Å", "adatom's_Bader_charge_e": 0.09, "adatom's_Hirshfeld_moment_muB": 1.65, "cell's_moment_muB": 2.71, "change_in_the_work_function_eV": -0.07, "adatom's_rough_share_of_the_motion_along_the_path": 0.45, "atoms_around_the_adatom_A": "Co 0.00 0.00 0.00; Ru 0.02 2.11 -0.68; Ru -1.42 -1.20 -1.41; Ru 1.43 -1.20 -1.41; Ru -2.65 1.06 -0.92; Ru 2.67 1.07 -0.92; Ru 0.01 0.10 -3.21; Ru -1.35 2.41 -2.71; Ru 1.36 2.41 -2.72; Ru 0.01 -3.43 -1.92; Ru -2.67 0.09 -3.23"}, "site at the step's foot": {"energy_over_the_terrace_site_eV": -0.583, "nearest_neighbours_A": "1 Ru at 2.38, 2 Ru at 2.49, 2 Ru at 2.61", "distance_beyond_the_edge's_row_A": 2.29, "height_over_the_edge's_row_A": -0.16, "most_displaced_atom_of_the_slab": "Ru, by 0.09 Å", "adatom's_Bader_charge_e": 0.12, "adatom's_Hirshfeld_moment_muB": 1.77, "cell's_moment_muB": 1.98, "change_in_the_work_function_eV": -0.04, "atoms_around_the_adatom_A": "Co 0.00 0.00 0.00; Ru 0.00 -0.96 -2.17; Ru -1.36 1.31 -1.62; Ru 1.36 1.31 -1.62; Ru -1.34 -2.21 -0.34; Ru 1.34 -2.21 -0.34; Ru -2.70 -0.92 -2.10; Ru 2.70 -0.92 -2.10; Ru 0.00 3.63 -1.16; Ru 0.00 1.05 -3.84"}, "saddle along the step's foot": {"energy_over_the_terrace_site_eV": -0.044, "nearest_neighbours_A": "1 Ru at 2.31, 1 Ru at 2.32, 2 Ru at 2.66", "distance_beyond_the_edge's_row_A": 2.22, "height_over_the_edge's_row_A": -0.06, "most_displaced_atom_of_the_slab": "Ru, by 0.11 Å", "adatom's_Bader_charge_e": 0.17, "adatom's_Hirshfeld_moment_muB": 1.77, "cell's_moment_muB": 1.86, "change_in_the_work_function_eV": -0.07, "adatom's_rough_share_of_the_motion_along_the_path": 0.97, "atoms_around_the_adatom_A": "Co 0.00 0.00 0.00; Ru 0.00 1.47 -1.78; Ru 0.00 -2.28 -0.40; Ru 1.34 -0.83 -2.14; Ru -1.34 -0.83 -2.13; Ru 2.69 -2.19 -0.40; Ru -2.69 -2.19 -0.40; Ru 2.68 1.41 -1.74; Ru -2.68 1.41 -1.74; Ru 1.34 3.73 -1.26; Ru -1.34 3.73 -1.26; Ru 0.00 -3.16 -2.73"}}, "clean_surface": {"work_function_eV": {"PBEsol": 4.85, "r²SCAN+rVV10": 4.81, "RPBE": 4.54}, "largest_Hirshfeld_moment_of_an_atom_muB": {"PBEsol": 0.0, "r²SCAN+rVV10": 0.88, "RPBE": 0.0}}, "free_atom": {"moment_muB": {"PBEsol": 3.0, "r²SCAN+rVV10": 3.0, "RPBE": 3.0}}, "notes_on_the_results": {"doubts": ["For the terrace site, the program warned in r²SCAN+rVV10 that a lower magnetic order may exist.", "For the terrace site, saddle on the terrace, saddle of the descent by a hop, saddle of the descent by exchange, site at the step's foot and saddle along the step's foot, the program warned in r²SCAN+rVV10 that it couldn't confirm the electronic state as the lowest.", "The clean slab is magnetic in r²SCAN+rVV10 (up to 0.88 μB on an atom), but not in PBEsol and RPBE. That magnetism may be an error of the functional, which its values then carry."]}, "run_times": ["r²SCAN+rVV10 relaxation of a bulk metal in the DFT code (2 atoms): 12 s on 8 vCPUs (AMD EPYC).", "r²SCAN+rVV10 relaxation of a clean slab (108 atoms): 201 s on one H100.", "PBEsol relaxation of a bulk metal in the DFT code (2 atoms): 8 s on 8 vCPUs (AMD EPYC).", "PBEsol relaxation of a clean slab, 2 runs (108 atoms): 13 to 35 s each on one H100.", "search for sites and paths on the learned potential PET-OMat-S v1.0.0 (109 atoms): 301 s on 8 vCPUs (AMD EPYC).", "PBEsol single points that steer the search in the DFT code, 7 runs (109 atoms): 14 to 31 s each on one H100.", "search for sites and paths on the learned potential PET-OMat-S v1.0.0, corrected to the DFT points so far, 5 runs (109 atoms): 260 to 443 s each on 8 vCPUs (AMD EPYC).", "PBEsol points that settle a minimum, and its search for lower states, in the DFT code, 4 runs (109 atoms): 34 to 50 s each on one H100.", "PBEsol points that settle a saddle, and its search for lower states, in the DFT code, 6 runs (109 atoms): 44 to 194 s each on one H100.", "PBEsol single point of a clean slab, with the search for lower states, in the DFT code (108 atoms): 27 s on one H100.", "PBEsol states of a free atom in the DFT code (1 atoms): 26 s on 8 vCPUs (AMD EPYC).", "PBEsol single points for the adatom's vibrations in the DFT code, 6 runs (109 atoms): 41 to 78 s each on one H100.", "r²SCAN+rVV10 single point of a clean slab, with the search for lower states, in the DFT code (108 atoms): 180 s on one H100.", "r²SCAN+rVV10 states of a free atom in the DFT code (1 atoms): 152 s on 8 vCPUs (AMD EPYC).", "r²SCAN+rVV10 points that settle a minimum, and its search for lower states, in the DFT code, 3 runs (109 atoms): 221 to 285 s each on one H100.", "r²SCAN+rVV10 points that settle a saddle, and its search for lower states, in the DFT code, 4 runs (109 atoms): 271 to 702 s each on one H100.", "RPBE relaxation of a bulk metal in the DFT code (2 atoms): 8 s on 8 vCPUs (AMD EPYC).", "RPBE relaxation of a clean slab, 2 runs (108 atoms): 15 to 30 s each on one H100.", "RPBE single point of a clean slab, with the search for lower states, in the DFT code (108 atoms): 28 s on one H100.", "RPBE states of a free atom in the DFT code (1 atoms): 30 s on 8 vCPUs (AMD EPYC).", "RPBE points that settle a minimum, and its search for lower states, in the DFT code, 3 runs (109 atoms): 44 to 50 s each on one H100.", "RPBE points that settle a saddle, and its search for lower states, in the DFT code, 4 runs (109 atoms): 46 to 275 s each on one H100."]}